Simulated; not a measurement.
{"formula": "LaSnTe", "space_group": "I4/mmm", "property": "relaxed structure and formation energy", "method": {"name": "r²SCAN+rVV10", "program": "dft"}, "notes": ["A learned potential took the relaxation's first steps, and DFT finished it. No distortion of lower symmetry was looked for, except any that an order of spins or orbitals brings, so the crystal may be unstable against one.", "The values with spin–orbit coupling rest on a further run, with no atom moved. All the others leave it out.", "The hull is built from a list of measured and predicted phases of these elements, in the same method. Most of those were relaxed by a learned potential and then loosely by DFT, which in a few left the potential's cell as it was.", "The states at the Fermi level are averaged over about 0.1 eV.", "The formation energy is relative to double hcp La, grey Sn and trigonal Te.", "Our list of phases has no other structure of this formula, so none was compared."], "structure": {"cell": {"a": 4.364, "c": 19.805}, "sites": [["La", "4e", 0, 0, 0.142], ["Sn", "4c", 0, 0.5, 0], ["Te", "4e", 0, 0, 0.312]], "relaxed_in": "r²SCAN+rVV10", "before_relaxation": {"source": "a calculated one from the Alexandria database", "space_group": "I4/mmm", "cell": {"a": 4.396, "c": 19.688}, "sites": [["La", "4e", 0, 0, 0.1424], ["Sn", "4c", 0, 0.5, 0], ["Te", "4e", 0, 0, 0.3133]]}}, "values": {"formation_energy_eV_per_atom": -1.265, "energy_above_hull_meV_per_atom": 54, "cohesive_energy_eV_per_atom": 4.66, "band_gap_eV": 0.0, "states_at_fermi_level_per_eV_per_atom": 0.6, "unenhanced_sommerfeld_coefficient_mJ_per_K2_per_mol_of_atoms": 1.41, "density_g_per_cm3": 6.78, "volume_Å3_per_atom": 31.43, "magnetic_order": "none", "formation_energy_with_spin_orbit_eV_per_atom": -1.267, "band_gap_with_spin_orbit_eV": 0.0, "states_at_fermi_level_with_spin_orbit_per_eV_per_atom": 0.6, "dimensions_of_bonding": 3, "is_polar": false, "nearest_neighbours_Å": {"Sn–Sn": 3.09, "La–Te": 3.22}, "neighbours": {"La": "5 Te (4 at 3.22 and 1 at 3.37 Å) and 4 Sn at 3.56 Å", "Sn": "4 Sn at 3.09 Å and 4 La at 3.56 Å", "Te": "5 La (4 at 3.22 and 1 at 3.37 Å) [TeLa₅ square pyramid]"}, "lowest_mixture_of_other_formulas": [{"formula": "La2Te3", "space_group": "Pnma", "share_of_atoms": 0.556, "formation_energy_eV_per_atom": -1.885, "structure_is_by_analogy": true}, {"formula": "LaSn3", "space_group": "Pm-3m", "share_of_atoms": 0.444, "formation_energy_eV_per_atom": -0.612, "structure_is_from": "the Materials Project"}], "energy_above_that_mixture_meV_per_atom": 54}, "notes_on_the_results": {"notes": ["Through its 5 Te, La shares edges with 8 La, and corners with 4 La (La–Te–La 147°). That count leaves out Sn.", "No lower state came from starting with parallel or opposed spins."], "on_the_method": {"known_error": "On compounds with a large volume per atom in our tests, it missed measured formation enthalpies by 0.06 eV per atom and volumes by 1.7% on average. Its competing phases and elements may have used any of our builds. Put on one zero, their energies agreed within 0.13 meV per atom in nine of ten, but about one magnetic run in fifty ended in another state."}}, "run_times": {"relaxation_and_ground_state": ["The learned potential PET-MAD, first guess at the structure, which DFT may not use (6 atoms): 10 s on 4 vCPUs (AMD EPYC).", "r²SCAN+rVV10 single point, 9 runs: from 9 s (6 atoms, 243 k-points, light settings) to 34 s (12 atoms, 100 k-points, spin-polarised, light settings) on 4 vCPUs (Intel Xeon), summing to 2.5 min.", "r²SCAN+rVV10 single point, 2 runs (12 atoms, 100 k-points, spin-polarised, light settings): 27 to 32 s each on 16 vCPUs (Intel Xeon).", "r²SCAN+rVV10 relaxation (6 atoms, 243 k-points, 6 steps): 7 s on 16 vCPUs (Intel Xeon).", "r²SCAN+rVV10 single point with band energies (6 atoms, 243 k-points, bands at 127 k-points): 3 s on 16 vCPUs (AMD EPYC).", "r²SCAN+rVV10 single point with density of states (6 atoms, 147 k-points, 1,176-point k-mesh for the density of states): 20 s on 4 vCPUs (Intel Xeon).", "r²SCAN+rVV10+SOC single point with density of states (6 atoms, 147 k-points, 1,176-point k-mesh for the density of states): 14 s on 16 vCPUs (Intel Xeon).", "Together these used 34 vCPU-minutes."]}}